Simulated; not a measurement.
{"formula": "ScTiO", "space_group": "P4/nmm", "property": "electric field gradients and quadrupole couplings", "method": {"name": "r²SCAN", "program": "dft", "known_error": "In our tests on 74 crystals, none a known magnet or with a U, 83 quadrupole couplings lay typically 10% from the measured ones, but small ones can be far off, and in four salts with nearly degenerate d orbitals Fe's Mössbauer splittings were mostly 1.6 to 3 times too large."}, "notes": ["The gradients are for atoms at rest. Vzz is the tensor's principal value of largest size. A coupling is the size of eQVzz/h, for the isotope's tabulated quadrupole moment Q (Stone, IAEA, INDC(NDS)-0833, 2021).", "The gradients are those of the magnetic state, whose order, uneven filling of the orbitals or slight distortion can give a site a gradient or an asymmetry that the structure's symmetry forbids. Where it makes a site's atoms differ, the largest is given. An NQR line leaves out the hyperfine field of that order, which would split it.", "The remaining notes are on the crystal's structure and ground state.", "Without a U, r²SCAN can turn an insulating oxide or halide with moments into a metal.", "r²SCAN can give a metal moments that are too large, or that the real one lacks, and can choose the wrong order."], "caution": "Some of these results are doubtful; see the notes after them.", "structure": {"origin_choice": 2, "cell": {"a": 3.191, "c": 7.862}, "sites": [["Sc", "2c", 0.25, 0.25, 0.1511], ["Ti", "2c", 0.25, 0.25, 0.5936], ["O", "2c", 0.25, 0.25, 0.872]], "relaxed_in": "r²SCAN", "starting_structure": "a calculated one from the Alexandria database"}, "values": {"sites": {"Sc": {"Vzz_1e21_V_per_m2": -3.57, "asymmetry": 0.31, "Vzz_axis": "along c (towards a neighbouring O)", "isotope": "45Sc", "quadrupole_coupling_size_MHz": 19.0, "highest_NQR_line_MHz": 4.03}, "Ti": {"Vzz_1e21_V_per_m2": 2.68, "asymmetry": 0.26, "isotope": "49Ti", "quadrupole_coupling_size_MHz": 16.0, "highest_NQR_line_MHz": 3.4}, "O": {"Vzz_1e21_V_per_m2": -0.82, "asymmetry": 0.93, "isotope": "17O", "quadrupole_coupling_size_MHz": 0.507, "highest_NQR_line_MHz": 0.135}}}, "ground_state": {"method": "r²SCAN", "program": "dft", "energy_above_hull_meV_per_atom": 29, "magnetic_order": "antiferromagnetic"}, "notes_on_the_results": {"notes": ["At Ti and O, a coarser mesh of k-points may change the gradient by up to a quarter, or by 0.04 × 10²¹ V/m² where it is small.", "Where the asymmetry is near 1, Vzz's sign and axis say little.", "The remaining notes are on the crystal's structure and ground state.", "In its magnetic order, a distortion strains the crystal by up to 1.0%, which is averaged out in the structure that is given."]}, "run_times": {"this_property": ["r²SCAN single point with electric field gradients, 2 runs (12 atoms, spin-polarised): 13 s (560 k-points) and 32 s (1,176 k-points) on 16 vCPUs (AMD EPYC)."]}}